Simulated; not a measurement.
{"formula": "Hf4BTe5", "space_group": "C2/m", "property": "orbital make-up of the electronic states", "method": {"name": "r²SCAN+rVV10, with Löwdin's projections of the states", "program": "our DFT code", "known_error": "In our tests on 61 crystals, our DFT code and VASP agreed within 0.05 eV on a centre and 1 point on a share nine times in ten, but another choice of orbitals often changes a share by 10 to 60% of itself, and typically moves a centre by 0.1 eV, or by 0.3 for an early metal's d and 0.7 for a metal's p."}, "notes": ["Our DFT code projects the states on free atoms' orbitals, made orthogonal by Löwdin's method, and our own script averages over energy, so counts and shares are approximate.", "A shell's centre is the mean energy of the middle 80% of its filled states, over all its element's atoms, and its marks are the means around their 10% and 90% points. Its count includes its share of the bonds, so a formally empty shell has one too.", "Energies are from the Fermi level, and states are counted down to −17 eV. A shell may have gaps between its marks, so its centre is a mean and needn't be a level. Weight in a distant band can pull a mark far out, and the centre too.", "Densities of states are of both spins, and are converged to about 5%, except beside narrow peaks and in dips. Those at the Fermi level are averaged over about 0.1 eV, so beside a steep edge they take in its tail.", "The rest of the states lies in shells that aren't named, such as most elements' outer s, or in no orbital, as between the atoms. Most metals' empty p shells aren't projected on, so their neighbours' counts and shares take in part of that weight.", "These states are calculated without spin–orbit coupling, which would split Hf 5d and Te 5p."], "structure": {"cell": {"a": 17.276, "b": 3.728, "c": 7.893, "beta": 102.22}, "sites": [["Hf", "4i", 0.1408, 0, 0.0696], ["Hf", "4i", 0.4989, 0, 0.2063], ["B", "2a", 0, 0, 0], ["Te", "2c", 0, 0, 0.5], ["Te", "4i", 0.3281, 0, 0.1826], ["Te", "4i", 0.334, 0, 0.6549]], "relaxed_in": "r²SCAN+rVV10", "starting_structure": "a calculated one from the Alexandria database"}, "values": {"filled_shells": {"Hf 5d": {"electrons_per_atom": 2.9, "centre_eV": -2.69, "lower_mark_eV": null, "upper_mark_eV": -0.7}, "B 2p": {"electrons_per_atom": 2.8, "centre_eV": -2.26, "lower_mark_eV": -4.5, "upper_mark_eV": -1.4}, "Te 5s": {"electrons_per_atom": 1.8, "centre_eV": -11.2, "lower_mark_eV": -12.1, "upper_mark_eV": -7.7}, "Te 5p": {"electrons_per_atom": 4.3, "centre_eV": -2.77, "lower_mark_eV": -4.8, "upper_mark_eV": -0.9}}, "states_at_the_fermi_level_per_eV_per_atom": 0.32, "mean_states_per_eV_per_atom_in_ranges_from_the_fermi_level": {"−1.5 to 0 eV": 0.53, "−0.3 to 0 eV": 0.4, "0 to 0.3 eV": 0.38, "0 to 1.5 eV": 0.3}, "shares_at_the_fermi_level_percent": {"Hf 5d": 57, "Te 5p": 38, "B 2p": 2, "Te 5s": 1, "the rest": 3}, "states_at_the_fermi_level_per_eV_per_atom_of_its_element": {"Hf 5d": 0.45, "B 2p": 0.062, "Te 5s": 0.003, "Te 5p": 0.24}}, "ground_state": {"method": "r²SCAN+rVV10", "program": "our DFT code", "energy_above_hull_meV_per_atom": 63, "magnetic_order": "none"}, "notes_on_the_results": {"notes": ["Part of Hf 5d lies far down, among the s bands, which pull its lower mark down to −7.7 eV, so that isn't given as a value.", "Within 1.5 eV of the Fermi level the density of states, per eV and atom and averaged over about 0.1 eV, is highest (1.30) at the lower end of that range. Within 1.5 eV of the Fermi level it is lowest (0.20) at +0.80 eV."]}, "run_times": {"this_property": ["Our DFT code, r²SCAN+rVV10 single point with density of states (10 atoms, 500 k-points, 2,916-point k-mesh for the density of states): 72 s on 16 vCPUs (AMD EPYC)."]}}